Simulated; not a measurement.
{"formula": "Sc6CoIr5", "space_group": "Cmmm", "property": "electric field gradients and quadrupole couplings", "method": {"name": "r²SCAN", "program": "dft", "known_error": "In our tests on 74 crystals, none a known magnet or with a U, 83 quadrupole couplings lay typically 10% from the measured ones, but small ones can be far off, and in four salts with nearly degenerate d orbitals Fe's Mössbauer splittings were mostly 1.6 to 3 times too large."}, "notes": ["Spin–orbit coupling is left out, which can move the gradients at and beside Ir. In our tests it moved some heavy elements' by next to nothing, and Bi's in Bi₂Se₃ by over half.", "The gradients are those of the magnetic state, whose order, uneven filling of the orbitals or slight distortion can give a site a gradient or an asymmetry that the structure's symmetry forbids. An NQR line leaves out the hyperfine field of that order, which would split it.", "The remaining notes are on the crystal's structure and ground state.", "r²SCAN can give a metal moments that are too large, or that the real one lacks, and can choose the wrong order."], "caution": "Some of these results are doubtful; see the notes after them.", "structure": {"cell": {"a": 4.533, "b": 13.598, "c": 6.398}, "sites": [["Sc", "4k", 0, 0, 0.2464], ["Sc", "8n", 0, 0.3346, 0.2478], ["Co", "2b", 0.5, 0, 0], ["Ir", "2c", 0.5, 0, 0.5], ["Ir", "4i", 0, 0.1659, 0], ["Ir", "4j", 0, 0.167, 0.5]], "relaxed_in": "r²SCAN", "starting_structure": "a calculated one from the Alexandria database"}, "values": {"sites": null}, "ground_state": {"method": "r²SCAN", "program": "dft", "energy_above_hull_meV_per_atom": 0, "magnetic_order": "ferromagnetic"}, "notes_on_the_results": {"notes": ["The gradients are for atoms at rest. Vzz is the tensor's principal value of largest size, in 10²¹ V/m², and η its asymmetry. C_Q is the size of eQVzz/h, for ¹⁹¹Ir, which has spin 3/2 and Q = +816 mb (Stone, IAEA, INDC(NDS)-0833, 2021). A site's number counts its element's sites in the structure's order. None is given as a value, since a gradient at Ir didn't settle.", "At Ir1, Vzz = −5.86 along c and η = 0.27, so ¹⁹¹Ir has C_Q = 116 MHz and its NQR line at 58.5 MHz.", "At Ir2, Vzz = +2.37 along c and η = 0.19, so ¹⁹¹Ir has C_Q = 46.7 MHz and its NQR line at 23.5 MHz. A coarser mesh of k-points changes it by 8%.", "The gradient at Ir3 didn't settle, since its Vzz of about +0.69 changes by 0.18 on a coarser mesh of k-points.", "By Löwdin's projections, Ir1's d orbitals hold 8.12 electrons, and dxy + dx²−y² − (dxz + dyz)/2 − dz² is −0.04, with z along the axis of Vzz; Ir2's d orbitals hold 8.13 electrons, and dxy + dx²−y² − (dxz + dyz)/2 − dz² is +0.03, with z along the axis of Vzz. These counts move charge from anions to cations, so they compare only between sites with like neighbours, and to about 0.03 electron. A positive imbalance makes Vzz more positive, but uneven p orbitals, which aren't counted, often outweigh it.", "Vzz at other sites: Sc1 −0.98 (with η = 0.93, so of unsure sign), Sc2 +0.82, Co −0.65.", "At another element's site that isn't called unsure, a coarser mesh of k-points may change the gradient by up to a quarter, or by 0.04 × 10²¹ V/m² where it is small."]}, "run_times": {"this_property": ["r²SCAN single point with electric field gradients, 2 runs (12 atoms, spin-polarised, 800 eV cutoff): 2.0 min (432 k-points) and 4.0 min (960 k-points) on 16 vCPUs (AMD EPYC).", "r²SCAN single point (12 atoms, 432 k-points, spin-polarised): 53 s on 16 vCPUs (AMD EPYC).", "Together these used 1.8 vCPU-hours."]}}